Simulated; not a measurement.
{"formula": "SrCa2RhO5", "space_group": "Immm", "property": "band gap and magnetic moments under pressure", "method": {"name": "r²SCAN, from cells of slightly less and more volume with the shape and atoms relaxed, at 0 K", "program": "dft", "known_error": "In our tests of r²SCAN on nine mostly stiff crystals without moments, the gap's dE/d ln V was on average 1.0 eV from the measured one and its dE/dP 7 meV per GPa, though a soft crystal's error per GPa can be many times that, and those tests say nothing of a magnet's slopes."}, "notes": ["The remaining notes are on the crystal's structure and ground state.", "r²SCAN can choose the wrong magnetic order, or give one to a crystal that really has none."], "caution": "Some of these results are doubtful; see the notes after them.", "structure": {"cell": {"a": 3.717, "b": 5.712, "c": 11.269}, "sites": [["Sr", "2a", 0, 0, 0], ["Ca", "4j", 0.5, 0, 0.2865], ["Rh", "2c", 0.5, 0.5, 0], ["O", "2d", 0.5, 0, 0.5], ["O", "8l", 0, 0.2428, 0.3678]], "relaxed_in": "r²SCAN", "starting_structure": "a calculated one from the Alexandria database"}, "values": {"gap_slope_with_pressure_meV_per_GPa": -0.7, "gap_slope_with_log_volume_eV": 0.09, "least_direct_gap_slope_with_log_volume_eV": 0.08, "log_moment_slope_with_log_volume": 1.08, "hydrostatic_bulk_modulus_GPa": 134}, "ground_state": {"method": "r²SCAN", "program": "dft", "energy_above_hull_meV_per_atom": 39, "band_gap_eV": 0.32, "magnetic_order": "antiferromagnetic"}, "notes_on_the_results": {"notes": ["With 1% less and more volume (steps of 0.01 in ln V), and the shape and atoms relaxed, in the same magnetic order, the pressure changes by +1.37 and −1.31 GPa, which is a bulk modulus of 134 GPa. Each 1% of volume changes a by 0.29%, b by 0.40% and c by 0.31%.", "The r²SCAN gap changes by −1 meV when squeezed and by +1 meV when stretched, so dE/d ln V is 0.09 eV and dE/dP is −0.7 meV per GPa.", "The least direct gap changes by −1 meV when squeezed and by +1 meV when stretched, so its dE/d ln V is 0.08 eV and its dE/dP is −0.6 meV per GPa.", "The integral of the spin density's size, which is 0.09 μB per atom, changes by −1.09% when squeezed and by +1.07% when stretched, so d ln m/d ln V is 1.08.", "A slope of under 1 eV in the volume is within the method's error, so even its sign is unsure.", "The remaining notes are on the crystal's structure and ground state.", "In its magnetic order, a distortion shifts atoms by up to 0.03 Å, which is averaged out in the structure that is given.", "Without a U, the gap in r²SCAN of a compound with moments on an open d shell can be several times too narrow.", "The ground state leaves out spin–orbit coupling, which is strong on Rh, and can change or remove the moments, and with them the order and any gap."]}, "run_times": {"this_property": ["r²SCAN relaxation in a fixed cell, 7 runs (36 atoms, 108 k-points, spin-polarised): from 45 s (1 step) to 84 s (5 steps) on 16 vCPUs (AMD EPYC), summing to 8.4 min.", "r²SCAN single point with band energies, 3 runs (36 atoms, 108 k-points, bands at 33 k-points, spin-polarised): 51 to 56 s each on 16 vCPUs (AMD EPYC), summing to 2.7 min.", "Together these used 3.0 vCPU-hours."]}}